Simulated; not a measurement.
{"formula": "HgCd3Te4", "space_group": "P-4m2", "property": "point defect", "of": {"defect": "Mn on Cd's site", "site": ["Cd", "2f", 0.5, 0.5, 0.2501]}, "method": {"name": "r²SCAN+rVV10 supercell at one k-point, searched from several starting structures in PBEsol, corrected for its size, and set against HSE06's band edges", "program": "VASP 6.6.1, with our DFT code for the band edges and the permittivity, and pydefect 0.10.1 for the correction", "known_error": "Twenty-nine levels of Ti to Cu, nearly all in tetrahedral semiconductors, were 0.2 eV from measured ones on average, but both in gaps of over 3.5 eV were 0.8 too high; formation energies were 0.5 eV off for Schottky and Frenkel pairs, nearly all in halides, and a like calculation of neutral oxygen vacancies was 0.8 eV off."}, "notes": ["Charges from +5 to −1 were calculated, in a supercell of 48 atoms whose images lie 10.3 Å apart. There, at one mean-value k-point, away from Γ, VASP relaxed 36 defect structures with PBEsol, and then, with r²SCAN+rVV10, the best at each charge that the defect held. A relaxation stops, often at its first step in the second functional, once it is predicted to gain under 4 meV more in the first or 8 meV in the second, and that gain is counted. One that runs out of steps may have up to 50 meV left. The size correction (after Kumagai and Oba) uses a static permittivity of 12.3 to 13.4 by axis. Of two sites it is on the one that is lowest at a charge of +3, by 0.30 eV in PBEsol. Its other charges were started only there, and on another site its levels may differ.", "Where Mn has a partly filled d or f shell, its levels are less sure, since r²SCAN misplaces such a shell.", "The remaining notes are on the crystal's structure and ground state.", "The ground state's two gaps alone don't show whether spin–orbit coupling has inverted the bands.", "Without spin–orbit coupling, a narrow gap in r²SCAN+rVV10 of a compound of Sb, Te, Hg or Tl can be too wide as well as too narrow.", "With spin–orbit coupling a gap in r²SCAN+rVV10 is usually too narrow, unless the bands are inverted, so it needn't be nearer the real one than the gap without."], "caution": "Some of these results are doubtful; see the notes after them.", "values": {"host_band_gap_eV": 1.11, "stable_charges": [0], "transition_levels": [], "formation_energy_with_fermi_level_at_valence_band_top_eV": {"+2": 0.63, "0": 0.04}, "formation_energy_with_fermi_level_in_mid_gap_eV": 0.04, "growth_for_these_energies": {"favours_the_defect": "most", "chemical_potentials_from_elements_at_0_K_eV": {"Mn": -0.81, "Cd": -0.71}, "in_equilibrium_with": ["solid HgTe from the Materials Project", "solid MnTe from our own calculations"]}, "unpaired_electrons": {"0": 5}}, "structure": {"cell": {"a": 4.611, "c": 13.03}, "sites": [["Hg", "1a", 0, 0, 0], ["Cd", "1d", 0, 0, 0.5], ["Cd", "2f", 0.5, 0.5, 0.2501], ["Te", "2g", 0, 0.5, 0.1256], ["Te", "2g", 0, 0.5, 0.625]], "relaxed_in": "r²SCAN+rVV10", "starting_structure": "a calculated one from the Alexandria database"}, "ground_state": {"method": "r²SCAN+rVV10", "program": "our DFT code", "energy_above_hull_meV_per_atom": 3, "magnetic_order": "none"}, "notes_on_the_results": {"notes": ["Aligned by the mean electrostatic potential, HSE06's valence-band top lies 0.22 eV below r²SCAN+rVV10's, and its conduction-band bottom 0.20 eV above r²SCAN+rVV10's, whose gap is 0.70 eV with the supercell's settings. These values leave out spin–orbit coupling, which narrows the ground state's gap by 0.25 eV. Unless it is said below, a deep level stays put while those edges move, so its depth changes by that edge's shift.", "The defect is neutral at every Fermi level, with no level in the gap. No positive state was found to be stable in the gap (though the crossing (+2/0) lies only 0.29 eV inside the valence band).", "At a charge of 0, with five unpaired electrons and 97% of the atoms' spin on one Mn, it has 4 Te at 2.73 Å, where Cd had 4 Te at 2.82 Å.", "These energies put the crystal 3 meV per atom above its competing phases of other formulas, which is within the functional's error, so it is taken as level with them, which narrows the chemical potentials' range or fixes them.", "These numbers aren't settled, and are only for information. With the Fermi level at the valence-band top, the formation energy came out at 3.91 eV at a charge of +5.", "With the Fermi level at the valence-band top, the formation energy is 2.72 eV at a charge of +3 and 3.76 eV at −1. By these runs those charges are never stable, and in a larger cell the defect may not keep them.", "Elemental Mn is taken as antiferromagnetic, body-centred cubic δ-Mn. That came out below α-Mn, the real form at room temperature, in the collinear magnetic orders that we calculated.", "At a charge of +2, where it isn't stable, the last carriers may be the band's own, which only so small a cell holds near the defect. Places off the site weren't searched at a charge of +3, and so small an ion may lie lower at one. Only the nearest neighbours are listed, so longer bonds may be left out."]}, "run_times": {"this_property": ["Our DFT code, r²SCAN single point, 2 runs (8 atoms): 8 s (32 k-points) and 12 s (128 k-points) on 4 vCPUs (AMD EPYC).", "Our DFT code, r²SCAN single point with band energies, 3 runs (8 atoms): from 11 s (100 k-points, bands at 3 k-points) to 29 s (100 k-points, bands at 63 k-points) on 4 vCPUs (AMD EPYC), summing to 52 s.", "Our DFT code, HSE06 single point (8 atoms, 50 k-points): 45 s on 16 vCPUs (AMD EPYC).", "Our DFT code, r²SCAN DFPT Γ-point phonons, permittivity and Born charges with their ground state (8 atoms, 128 k-points, further k-points of its own for the field's response): 83 s on 16 vCPUs (AMD EPYC).", "pydefect, finite-size charge corrections, 37 runs: 2 to 4 s each on 4 vCPUs, summing to 86 s.", "Its runs, timed or not, include those on the perfect crystal, and any on an element, but not those behind its hull of competing phases."]}}